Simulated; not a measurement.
{"formula": "Y2V4Si3C3", "space_group": "C2/c", "property": "orbital make-up of the electronic states", "method": {"name": "r²SCAN, with Löwdin's projections of the states", "program": "our DFT code", "known_error": "In our tests on 61 crystals, our DFT code and VASP agreed within 0.05 eV on a centre and 1 point on a share nine times in ten, but another choice of orbitals often changes a share by 10 to 60% of itself, and typically moves a centre by 0.1 eV, or by 0.3 for an early metal's d and 0.7 for a metal's p."}, "notes": ["Our DFT code projects the states on free atoms' orbitals, made orthogonal by Löwdin's method, and our own script averages over energy, so counts and shares are approximate.", "A shell's centre is the mean energy of the middle 80% of its filled states, over all its element's atoms, and its marks are the means around their 10% and 90% points. Its count includes its share of the bonds, so a formally empty shell has one too.", "Energies are from the Fermi level, and states are counted down to −17 eV. A shell may have gaps between its marks, so its centre is a mean and needn't be a level. Weight in a distant band can pull a mark far out, and the centre too.", "Densities of states are of both spins, and are converged to about 5%, except beside narrow peaks and in dips. Those at the Fermi level are averaged over about 0.1 eV, so beside a steep edge they take in its tail.", "The rest of the states lies in shells that aren't named, such as most elements' outer s, or in no orbital, as between the atoms. Most metals' empty p shells aren't projected on, so their neighbours' counts and shares take in part of that weight.", "The d shell of Y is wide enough to take in part of the neighbours' states, so its weight in the filled states and at the Fermi level can be too high."], "caution": "The crystal's structure or ground state is in some doubt; see the notes after the results.", "structure": {"cell": {"a": 9.227, "b": 5.307, "c": 13.355, "beta": 103.72}, "sites": [["Y", "8f", 0.0379, 0.0796, 0.8791], ["V", "8f", 0.1111, 0.4046, 0.0783], ["V", "8f", 0.2284, 0.424, 0.4216], ["Si", "4e", 0, 0.4234, 0.25], ["Si", "8f", 0.2478, 0.161, 0.2515], ["C", "4c", 0.25, 0.25, 0], ["C", "8f", 0.0897, 0.2691, 0.5]], "relaxed_in": "r²SCAN", "starting_structure": "a calculated one from the Open Quantum Materials Database"}, "values": {"filled_shells": {"Y 4d": {"electrons_per_atom": 2.3, "centre_eV": null, "lower_mark_eV": null, "upper_mark_eV": -0.4}, "V 3d": {"electrons_per_atom": 3.9, "centre_eV": -2.5, "lower_mark_eV": -6.2, "upper_mark_eV": -0.3}, "Si 3p": {"electrons_per_atom": 2.9, "centre_eV": null, "lower_mark_eV": null, "upper_mark_eV": -1.5}, "C 2p": {"electrons_per_atom": 3.2, "centre_eV": -3.83, "lower_mark_eV": -5.3, "upper_mark_eV": -2.5}}, "states_at_the_fermi_level_per_eV_per_atom": 0.59, "mean_states_per_eV_per_atom_in_ranges_from_the_fermi_level": {"−1.5 to 0 eV": 0.46, "−0.3 to 0 eV": 0.62, "0 to 0.3 eV": 0.6, "0 to 1.5 eV": 0.6}, "shares_at_the_fermi_level_percent": {"V 3d": 72, "Y 4d": 12, "Si 3p": 6, "C 2p": 3, "the rest": 7}, "states_at_the_fermi_level_per_eV_per_atom_of_its_element": {"Y 4d": 0.44, "V 3d": 1.27, "Si 3p": 0.13, "C 2p": 0.068}}, "ground_state": {"method": "r²SCAN", "program": "our DFT code", "energy_above_hull_meV_per_atom": 103, "magnetic_order": "ferromagnetic", "kind_of_order_is_decided_in_this_method": false}, "notes_on_the_results": {"notes": ["Part of Y 4d lies far down, among the s bands, which pull its lower mark down to −9.8 eV, and can pull its centre too, which comes out at −3.42 eV, so neither is given as a value.", "Part of Si 3p lies far down, among the s bands, which pull its lower mark down to −8.6 eV, and can pull its centre too, which comes out at −3.97 eV, so neither is given as a value.", "Within 1.5 eV of the Fermi level the density of states, per eV and atom and averaged over about 0.1 eV, is highest (0.74) at +1.45 eV. Within 1.5 eV of the Fermi level it is lowest (0.23) at the lower end of that range.", "The remaining notes are on the crystal's structure and ground state.", "The magnetic order is undecided, since the lowest states are too close to rank with confidence. DFT often gives a metal weak moments that the real one lacks, so this one's may not be real."]}, "run_times": {"this_property": ["Our DFT code, r²SCAN single point with density of states (24 atoms, 8×8×8 k-mesh, 15×15×15 k-mesh for the density of states, spin-polarised): 5.3 min on 16 vCPUs (AMD EPYC).", "Our DFT code, r²SCAN single point with density of states (24 atoms, 12×12×12 k-mesh, 15×15×15 k-mesh for the density of states, spin-polarised): 15 min on 32 vCPUs (Intel Xeon).", "Together these used 9.6 vCPU-hours."]}}